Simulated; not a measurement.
{"formula": "Ta3C2", "space_group": "R-3m", "property": "orbital make-up of the electronic states", "method": {"name": "r²SCAN, with Löwdin's projections of the states", "program": "our DFT code", "known_error": "In our tests on 61 crystals, our DFT code and VASP agreed within 0.05 eV on a centre and 1 point on a share nine times in ten, but another choice of orbitals often changes a share by 10 to 60% of itself, and typically moves a centre by 0.1 eV, or by 0.3 for an early metal's d and 0.7 for a metal's p."}, "notes": ["Our DFT code projects the states on free atoms' orbitals, made orthogonal by Löwdin's method, and our own script averages over energy, so counts and shares are approximate.", "A shell's centre is the mean energy of the middle 80% of its filled states, over all its element's atoms, and its marks are the means around their 10% and 90% points. Its count includes its share of the bonds, so a formally empty shell has one too.", "Energies are from the Fermi level, and states are counted down to −17 eV. A shell may have gaps between its marks, so its centre is a mean and needn't be a level. Weight in a distant band can pull a mark far out, and the centre too.", "Densities of states are of both spins, and are converged to about 5%, except beside narrow peaks and in dips. Those at the Fermi level are averaged over about 0.1 eV, so beside a steep edge they take in its tail.", "The rest of the states lies in shells that aren't named, such as most elements' outer s, or in no orbital, as between the atoms. Most metals' empty p shells aren't projected on, so their neighbours' counts and shares take in part of that weight.", "These states are calculated without spin–orbit coupling, which would split Ta 5d."], "structure": {"cell": {"a": 3.134, "c": 22.418}, "sites": [["Ta", "3a", 0, 0, 0], ["Ta", "6c", 0, 0, 0.2207], ["C", "6c", 0, 0, 0.3919]], "relaxed_in": "r²SCAN", "starting_structure": "a calculated one from the Alexandria database"}, "values": {"filled_shells": {"Ta 5d": {"electrons_per_atom": 3.8, "centre_eV": -3.91, "lower_mark_eV": null, "upper_mark_eV": -1.0}, "C 2p": {"electrons_per_atom": 3.3, "centre_eV": -5.19, "lower_mark_eV": -7.2, "upper_mark_eV": -2.8}}, "states_at_the_fermi_level_per_eV_per_atom": 0.24, "mean_states_per_eV_per_atom_in_ranges_from_the_fermi_level": {"−1.5 to 0 eV": 0.32, "−0.3 to 0 eV": 0.26, "0 to 0.3 eV": 0.31, "0 to 1.5 eV": 0.4}, "shares_at_the_fermi_level_percent": {"Ta 5d": 77, "C 2p": 18, "the rest": 4}, "states_at_the_fermi_level_per_eV_per_atom_of_its_element": {"Ta 5d": 0.32, "C 2p": 0.11}}, "ground_state": {"method": "r²SCAN", "program": "our DFT code", "energy_above_hull_meV_per_atom": 3, "magnetic_order": "none"}, "notes_on_the_results": {"notes": ["Part of Ta 5d lies far down, among the s bands, which pull its lower mark down to −9.3 eV, so that isn't given as a value.", "Within 1.5 eV of the Fermi level the density of states, per eV and atom and averaged over about 0.1 eV, is highest (0.56) at −1.30 eV. Within 1.5 eV of the Fermi level it is lowest (0.11) at −0.90 eV."]}, "run_times": {"this_property": ["Our DFT code, r²SCAN single point with density of states (5 atoms, 13×13×13 k-mesh, 24×24×24 k-mesh for the density of states): 10 s on 16 vCPUs (AMD EPYC)."]}}